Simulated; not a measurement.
{"formula": "SrCu2F8", "space_group": "C2/m", "property": "relaxed structure and formation energy", "method": {"name": "r²SCAN+rVV10", "program": "dft", "known_error": "On layered crystals in our tests, it missed measured formation enthalpies by 0.08 eV per atom and volumes by 1.9% on average; but in 131 F-rich crystals, r²SCAN+rVV10, mostly without a U, made every volume smaller than the measured one, by 6% on average. Its competing phases and elements may have used any of our builds. Put on one zero, their energies agreed within 0.13 meV per atom in nine of ten, but about one magnetic run in fifty ended in another state."}, "notes": ["A learned potential took the relaxation's first steps, and DFT finished it. No distortion of lower symmetry was looked for, except any that an order of spins or orbitals brings, so the crystal may be unstable against one.", "The hull is built from a list of measured and predicted phases of these elements, in the same method. Most of those were relaxed by a learned potential and then loosely by DFT, which in a few left the potential's cell as it was.", "In our tests the cohesive energies of 22 transition metals missed by 0.4 eV per atom on average, and a compound carries its elements' errors in proportion.", "A label such as F1 counts that element's sites, in the structure's order.", "The formation energy is relative to fcc Sr (ferromagnetic in r²SCAN+rVV10, unlike the real metal; the moments lower that metal by about 8 meV per Sr atom), fcc Cu and F₂ molecules.", "In our tests on oxides and fluorides of Cu or Ag that is beyond divalent, the gap in r²SCAN+rVV10 was typically 45 to 65% narrower than HSE06's, which may itself be too wide."], "structure": {"cell": {"a": 8.623, "b": 7.346, "c": 4.858, "beta": 101.37}, "sites": [["Sr", "2a", 0, 0, 0], ["Cu", "4i", 0.3801, 0, 0.72], ["F", "4i", 0.1725, 0, 0.6654], ["F", "4i", 0.4109, 0, 0.2279], ["F", "8j", 0.12, 0.262, 0.2672]], "relaxed_in": "r²SCAN+rVV10", "before_relaxation": {"source": "a calculated one from the Alexandria database", "space_group": "C2/m", "cell": {"a": 9.815, "b": 7.06, "c": 4.961, "beta": 92.03}, "sites": [["Sr", "2a", 0, 0, 0], ["Cu", "4i", 0.3814, 0, 0.7371], ["F", "4i", 0.1993, 0, 0.7258], ["F", "4i", 0.4358, 0, 0.2445], ["F", "8j", 0.1187, 0.2468, 0.2607]]}}, "values": {"formation_energy_eV_per_atom": -2.295, "energy_above_hull_meV_per_atom": 108, "cohesive_energy_eV_per_atom": 3.87, "band_gap_eV": 1.16, "gap_is_direct": false, "least_direct_gap_eV": 1.32, "density_g_per_cm3": 4.04, "volume_Å3_per_atom": 13.71, "magnetic_order": "none", "dimensions_of_bonding": 2, "is_polar": false, "nearest_neighbours_Å": {"Cu–F": 1.75, "Sr–F": 2.41}, "neighbours": {"Sr": "6 F (2 at 2.41 and 4 at 2.44 Å) [SrF₆ octahedron, angles 76 to 104°; 2 more F at 3.28 Å]", "Cu": "6 F (4 at 1.75 to 1.77 and 2 at 2.43 to 2.46 Å) [CuF₄ square]", "F1": "1 Cu at 1.76 Å and 1 Sr at 2.41 Å", "F2": "3 Cu (1 at 1.77, 1 at 2.43 and 1 at 2.46 Å)", "F3": "1 Cu at 1.75 Å and 1 Sr at 2.44 Å"}, "shortest_distances_of_other_pairs_Å": {"Cu–Cu": 3.08, "Sr–Cu": 3.79}, "lowest_mixture_of_other_formulas": [{"formula": "CuF3", "space_group": "R-3c", "share_of_atoms": 0.727, "formation_energy_eV_per_atom": -1.698, "structure_is_from": "our own calculations"}, {"formula": "SrF2", "space_group": "Fm-3m", "share_of_atoms": 0.273, "formation_energy_eV_per_atom": -4.284, "structure_is_from": "the Materials Project"}], "energy_above_that_mixture_meV_per_atom": 108}, "notes_on_the_results": {"notes": ["Through its 6 F, Sr shares corners with 6 Cu. Through its 6 F, Cu shares edges with 2 Cu, and corners with 3 Sr and 2 Cu (Cu–F–Cu 168°).", "The strongest bonds, judged by their lengths, form layers, and the shortest contact between those is Cu–F at 2.46 Å. The longer bonds between the layers would make it count as three-dimensional if all were about 0.1 Å shorter, so calling it layered says little about how firmly the layers hold.", "Another structure of this formula, one from Alexandria in space group C2, lies 41 meV per atom below the crystal. That structure has a formation energy of −2.336 eV per atom and 13.7 Å³ per atom, and is listed with 11 atoms in its primitive cell. On its own mesh of k-points, that structure's gap is 1.4 eV in r²SCAN+rVV10.", "No lower state came from starting with parallel or opposed spins.", "The band gap is indirect, from the zone-boundary point k = (0, 0, 0.5) to the zone-boundary point k = (1, 0, 0). The least direct gap lies at a point near k = (0.79, 0, −0.53). Here k is in the reciprocal axes of the conventional cell."]}, "run_times": {"relaxation_and_ground_state": ["The learned potential PET-MAD, first guess at the structure, which DFT may not use (11 atoms): 16 s on 4 vCPUs (AMD EPYC).", "r²SCAN+rVV10 single point, 3 runs (11 atoms): from 6 s (48 k-points, light settings) to 10 s (60 k-points, spin-polarised) on 4 vCPUs (AMD EPYC), summing to 25 s.", "r²SCAN+rVV10 relaxation, 3 runs (11 atoms): from 6 s (60 k-points, 2 steps) to 15 s (60 k-points, 12 steps) on 16 vCPUs (AMD EPYC), summing to 31 s.", "r²SCAN+rVV10 single point with band energies (11 atoms, 60 k-points, bands at 128 k-points): 9 s on 16 vCPUs (AMD EPYC).", "r²SCAN+rVV10 single point with band energies (11 atoms, 60 k-points, bands at 66 k-points): 16 s on 4 vCPUs (AMD EPYC).", "Together these used 14 vCPU-minutes."]}}